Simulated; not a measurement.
{"formula": "Sb2S0.75Se2.25", "space_group": "Pnma", "property": "random alloy", "of": {"alloy": "Sb2(S1-xSex)3", "x": 0.75}, "method": {"name": "r²SCAN+rVV10 on a special quasirandom cell of 80 atoms, at 0 K and without the entropy of mixing; the gap is HSE06's without spin–orbit coupling, self-consistent on one k-point, plus what a dense mesh adds in the end members, and with degenerate band edges averaged", "program": "The DFT code, and icet 4.0 for the arrangement", "known_error": "In our tests on 150 semiconductors to which it gave 1 to 4 eV, HSE06 missed the measured gap by 0.3 eV on average, and was up to about 1 eV too narrow in ionic ones; in 15 alloys, mostly of tetrahedral semiconductors, its bowing was 0.2 eV off on average."}, "notes": ["A point with no name holds a band edge of an end member, and in the alloy may lie on a valley's slope.", "The gap with spin–orbit coupling is HSE06's, less the 0.05 eV that the coupling takes from the end members' gaps in r²SCAN+rVV10, in proportion.", "S is spread evenly over 3 kinds of site, though real atoms may prefer one.", "The formation energy is relative to rhombohedral Sb, trigonal Se and orthorhombic S₈.", "Coordinates of k are in the reciprocal axes of the conventional cell."], "values": {"band_gap_eV": 1.55, "band_gap_with_spin_orbit_eV": 1.5, "gap_type": "indirect", "valence_top_at": "Γ", "conduction_bottom_at": "zone-boundary point k = (0, 0, 0.5)", "least_direct_gap_eV": 1.69, "gaps_to_the_conduction_edge_at_other_points_eV": {"zone-boundary point k = (0.5, 0, 0)": 1.75, "near k = (0.04, 0.28, 0.01)": 1.85}, "bowing_at_this_x_eV": 0.15, "end_members_gaps_in_this_structure_eV": {"Sb2S3": 1.82, "Sb2Se3": 1.47}, "mixing_energy_meV_per_atom": 4.1, "interaction_parameter_eV_per_shared_site": 0.036, "formation_energy_eV_per_atom": -0.293, "density_g_per_cm3": 5.45, "volume_Å3_per_atom": 27.13, "volume_above_vegards_law_percent": 0.4, "mean_nearest_neighbour_distances_Å": {"Sb–S": 2.58, "Sb–Se": 2.7}}, "structure": {"cell": {"a": 11.908, "b": 3.948, "c": 11.539}, "sites": [["Sb", "4c", 0.0308, 0.25, 0.1715], ["Sb", "4c", 0.3552, 0.25, 0.9624], [{"S": 0.25, "Se": 0.75}, "4c", 0.0524, 0.25, 0.6266], [{"S": 0.25, "Se": 0.75}, "4c", 0.2086, 0.25, 0.3071], [{"S": 0.25, "Se": 0.75}, "4c", 0.3729, 0.25, 0.5557]], "relaxed_in": "r²SCAN+rVV10", "starting_structure": "one between the relaxed Sb2S3 and Sb2Se3, both begun in the structure of Sb2S3, which is a measured one from the Crystallography Open Database"}, "ground_state": {"method": "r²SCAN+rVV10", "program": "dft", "energy_above_hull_meV_per_atom": 4}, "notes_on_the_results": {"notes": ["The distances are means over each shared site's 1 or 2 or 3 nearest atoms.", "The structure is the supercell's average, in Sb2S3's symmetry, and the atoms lie up to 0.15 Å from its sites. A learned potential took the relaxation's first steps, and DFT finished it."]}, "run_times": {"this_property": ["r²SCAN+rVV10 single point, 2 runs (20 atoms): 5 s (12 k-points) and 15 s (20 k-points, spin-polarised) on 4 vCPUs (AMD EPYC).", "r²SCAN+rVV10 relaxation, 2 runs (20 atoms): 28 s (90 k-points, 5 steps) and 39 s (20 k-points, 8 steps) on 4 vCPUs.", "r²SCAN+rVV10 single point with band energies, 2 runs (20 atoms, 20 k-points): 4 s (bands at 17 k-points) and 9 s (bands at 59 k-points) on 16 vCPUs (AMD EPYC).", "r²SCAN+rVV10 single point with band energies, 2 runs (20 atoms, 20 k-points, bands at 8 k-points): 7 to 8 s each on 4 vCPUs (AMD EPYC).", "r²SCAN+rVV10+SOC single point with band energies (20 atoms, 12 k-points, bands at 13 k-points): 11 s on 16 vCPUs (AMD EPYC).", "The learned potential PET-MAD, first guess at the structure, which DFT may not use (20 atoms): 13 s on 4 vCPUs (Intel Xeon).", "r²SCAN+rVV10 single point, 3 runs (20 atoms): from 22 s (32 k-points) to 55 s (20 k-points, spin-polarised) on 4 vCPUs (Intel Xeon), summing to 1.8 min.", "r²SCAN+rVV10 relaxation, 3 runs: from 27 s (20 atoms, 20 k-points, 11 steps) to 2.8 min (80 atoms, 2×2×2 k-mesh, 8 steps) on 16 vCPUs (Intel Xeon), summing to 3.8 min.", "r²SCAN+rVV10 single point with band energies, 4 runs: from 16 s (20 atoms, 20 k-points, bands at 41 k-points) to 58 s (80 atoms, 1 k-point, bands at 7 k-points) on 16 vCPUs (Intel Xeon), summing to 2.0 min.", "r²SCAN+rVV10 single point with band energies, 2 runs (20 atoms, 4 k-points, bands at 5 k-points): 18 to 25 s each on 4 vCPUs (Intel Xeon).", "The learned potential PET-MAD, relaxations of the shaken end members, with the choice of their supercell (80 atoms): 40 s on 4 vCPUs (Intel Xeon).", "HSE06 single point with band energies, 2 runs (20 atoms, 32 k-points, bands at 5 k-points): 37 to 44 s each on 32 vCPUs (Intel Xeon).", "HSE06 single point with band energies, 2 runs (20 atoms, 4 k-points, bands at 5 k-points): 66 to 75 s each on 16 vCPUs (Intel Xeon).", "icet and the learned potential PET-MAD, search for a special quasirandom structure, and its relaxation to start DFT from (80 atoms): 60 s on 4 vCPUs (Intel Xeon).", "r²SCAN+rVV10+SOC single point with band energies, 2 runs (20 atoms, 4 k-points, bands at 5 k-points): 9 s each on 16 vCPUs.", "HSE06 single point with unfolded bands (80 atoms, 1 k-point, bands at 4 k-points): 28 min on 32 vCPUs (Intel Xeon).", "Together these used 19 vCPU-hours.", "Of these, the runs added for a random alloy's supercell (methods run: r²SCAN+rVV10, a learned potential, HSE06, r²SCAN+rVV10+SOC) used 19 vCPU-hours.", "A calculation may also rest on runs that weren't added for it.", "Its runs, timed or not, include those on its pure end members."]}}